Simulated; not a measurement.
{"formula": "Ta4C3N", "space_group": "Pm-3m", "property": "core-level binding energy in X-ray photoemission", "of": {"line": "N 1s"}, "method": {"name": "HSE06 without the valence electrons' spin–orbit coupling, with a core electron lifted to the Fermi level on one atom in a supercell of 32 atoms, and the valence electrons relaxed (ΔSCF)", "program": "dft", "known_error": "In our tests without moments, this calculation in HSE06 missed 25 measured lines of B to Ti by 0.45 eV on average, mostly on the low side."}, "notes": ["The energies are the calculation's own, with no measured line to set their scale. In the supercell, the DFT code's search for a lower state of the electrons was off. Satellites, vibrations and surfaces are left out."], "values": {"binding_energy_from_the_fermi_level_eV": 397.76, "counted_from": "the Fermi level"}, "structure": {"cell": {"a": 4.445}, "sites": [["Ta", "1a", 0, 0, 0], ["Ta", "3c", 0, 0.5, 0.5], ["C", "3d", 0.5, 0, 0], ["N", "1b", 0.5, 0.5, 0.5]], "relaxed_in": "r²SCAN", "starting_structure": "an ordered model of a disordered alloy, made by putting other elements into a structure from the Materials Project or the Crystallography Open Database and relaxing it with the learned potential PET-OMat"}, "ground_state": {"method": "r²SCAN", "program": "dft", "energy_above_hull_meV_per_atom": 81, "magnetic_order": "none"}, "notes_on_the_results": {"notes": ["The same calculation in plain r²SCAN gives 398.13 eV. Part of that difference is the core's own, and alike in all of the element's crystals.", "The energies include +0.07 eV, by which a finer search of the k-points moves their zero in the ground state's own functional."]}, "run_times": {"this_property": ["HSE06 single point (8 atoms, 256 k-points): 22 s on 16 vCPUs (AMD EPYC).", "HSE06 ΔSCF core-level binding energy from a ground state and a spin-polarised core-hole run (32 atoms, 4×4×4 k-mesh): 3.3 min on 16 vCPUs (AMD EPYC).", "r²SCAN single point (8 atoms, 256 k-points): 5 s on 4 vCPUs (AMD EPYC).", "r²SCAN ΔSCF core-level binding energy from a ground state and a spin-polarised core-hole run (32 atoms, 4×4×4 k-mesh): 22 s on 16 vCPUs (AMD EPYC).", "Together these used 65 vCPU-minutes."]}}